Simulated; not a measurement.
{"formula": "(H3O)2GeF6·2H2O", "space_group": "P2_1/c", "property": "band gap", "method": {"name": "HSE06, without phonons or spin–orbit coupling, but for the values that name the coupling", "program": "dft", "known_error": "In our tests on crystals of molecules or rare-gas atoms, HSE06's gap was 2 to 4.6 eV narrower than our G₀W₀'s and 3.8 narrower than one measured band gap, though 0.3 above one edge of absorption."}, "notes": ["Coordinates of k are in the reciprocal axes of the conventional cell."], "structure": {"cell": {"a": 6.028, "b": 10.033, "c": 6.417, "beta": 106.49}, "sites": [["Ge", "2a", 0, 0, 0], ["O", "4e", 0.2989, 0.1142, 0.5732], ["O", "4e", 0.3995, 0.7227, 0.2777], ["H", "4e", 0.1792, 0.1168, 0.6512], ["H", "4e", 0.2191, 0.1263, 0.4162], ["H", "4e", 0.2547, 0.7312, 0.7696], ["H", "4e", 0.3987, 0.6425, 0.3639], ["H", "4e", 0.4318, 0.1919, 0.6347], ["F", "4e", 0.0341, 0.604, 0.7393], ["F", "4e", 0.0695, 0.1455, 0.1723], ["F", "4e", 0.298, 0.5212, 0.5205]], "relaxed_in": "r²SCAN+rVV10", "starting_structure": "a guess, made by putting other elements into another crystal's structure, and relaxing or resizing it with learned potentials"}, "values": {"band_gap_eV": 7.9, "gap_type": "direct", "valence_top_at": "Γ", "conduction_bottom_at": "Γ", "least_direct_gap_eV": 7.9, "band_gap_with_spin_orbit_eV": 7.9}, "ground_state": {"method": "r²SCAN+rVV10", "program": "dft", "energy_above_hull_meV_per_atom": 0, "band_gap_eV": 6.46, "magnetic_order": "none"}, "notes_on_the_results": {"notes": ["The valence bands are as high at the zone-boundary point k = (0.5, 0, 0), to within 0.01 eV.", "Spin–orbit coupling doesn't change the gap in r²SCAN on this structure, and so is taken not to change HSE06's."]}, "run_times": {"this_property": ["HSE06 single point with band energies (42 atoms, 20 k-points, bands at 7 k-points): 12 s on 16 vCPUs (AMD EPYC).", "r²SCAN single point, 2 runs (42 atoms): 7 s (36 k-points) and 16 s (100 k-points) on 16 vCPUs (Intel Xeon).", "r²SCAN single point with band energies, 2 runs (42 atoms, 36 k-points): 10 s (bands at 21 k-points) and 24 s (bands at 87 k-points) on 16 vCPUs (Intel Xeon).", "r²SCAN+SOC single point with band energies (42 atoms, 36 k-points, with a search for the band edges over many further k-points): 24 s on 16 vCPUs (Intel Xeon).", "Together these used 25 vCPU-minutes.", "Of these, the runs added for a study of the band edges with spin–orbit coupling (methods run: r²SCAN, r²SCAN+SOC) used 22 vCPU-minutes.", "A calculation may also rest on runs that weren't added for it."]}}